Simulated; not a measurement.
{"formula": "CrV2Te3Se", "space_group": "Cm", "property": "relaxed structure and formation energy", "method": {"name": "r²SCAN", "program": "dft", "known_error": "On magnetic metals in our tests, it missed measured formation enthalpies by 0.08 eV per atom and volumes by 2% on average. Its competing phases and elements may have used any of our builds. Put on one zero, their energies agreed within 0.13 meV per atom in nine of ten, but about one magnetic run in fifty ended in another state."}, "notes": ["A learned potential took the relaxation's first steps, and DFT finished it. No distortion of lower symmetry was looked for, except any that an order of spins or orbitals brings, so the crystal may be unstable against one.", "The values with spin–orbit coupling rest on a further run, with no atom moved and the spins started along c. All the others leave it out.", "The hull is built from a list of measured and predicted phases of these elements, in the same method. Most of those were relaxed by a learned potential and then loosely by DFT, which in a few left the potential's cell as it was.", "In our tests the cohesive energies of 22 transition metals missed by 0.4 eV per atom on average, and a compound carries its elements' errors in proportion.", "The states at the Fermi level are averaged over about 0.1 eV.", "A label such as V1 counts that element's sites, in the structure's order.", "Our list of phases has no other structure of this formula, so none was compared.", "Without a U, r²SCAN can turn an insulating sulfide or selenide with moments into a metal, as r²SCAN did GaV₄S₈ in our tests, though most such metals had no gap in HSE06 either.", "r²SCAN can give a metal moments that are too large, or that the real one lacks, and can choose the wrong order."], "structure": {"cell": {"a": 13.878, "b": 3.883, "c": 6.907, "beta": 117.93}, "sites": [["Cr", "2a", 0, 0, 0], ["V", "2a", 0.2766, 0, 0.2682], ["V", "2a", 0.5154, 0, 0.5316], ["Te", "2a", 0.1387, 0, 0.8185], ["Te", "2a", 0.3776, 0, 0.7229], ["Te", "2a", 0.6335, 0, 0.2969], ["Se", "2a", 0.8981, 0, 0.2459]], "relaxed_in": "r²SCAN", "before_relaxation": {"source": "a calculated one, made by putting other elements into a structure from the Materials Project or the Crystallography Open Database and relaxing it with the learned potential PET-OMat", "space_group": "Cm", "cell": {"a": 13.729, "b": 3.883, "c": 6.877, "beta": 117.73}, "sites": [["Cr", "2a", 0, 0, 0], ["V", "2a", 0.272, 0, 0.2669], ["V", "2a", 0.5135, 0, 0.5357], ["Te", "2a", 0.1399, 0, 0.8184], ["Te", "2a", 0.3746, 0, 0.7234], ["Te", "2a", 0.6326, 0, 0.3001], ["Se", "2a", 0.8974, 0, 0.2507]]}}, "values": {"formation_energy_eV_per_atom": -0.642, "energy_above_hull_meV_per_atom": 38, "cohesive_energy_eV_per_atom": 3.81, "band_gap_eV": 0.0, "states_at_fermi_level_per_eV_per_atom": 0.24, "unenhanced_sommerfeld_coefficient_mJ_per_K2_per_mol_of_atoms": 0.57, "density_g_per_cm3": 6.22, "volume_Å3_per_atom": 23.49, "magnetic_order": "ferromagnetic", "kind_of_order_is_decided_in_this_method": true, "net_moment_μB_per_formula_unit": 8.0, "formation_energy_with_spin_orbit_eV_per_atom": -0.636, "band_gap_with_spin_orbit_eV": 0.0, "states_at_fermi_level_with_spin_orbit_per_eV_per_atom": 0.28, "dimensions_of_bonding": 3, "is_polar": true, "nearest_neighbours_Å": {"V–Se": 2.62, "Cr–Se": 2.67, "Cr–Te": 2.7, "V–Te": 2.73}, "neighbours": {"Cr": "1 Se at 2.67 Å and 5 Te (2 at 2.70, 1 at 2.75 and 2 at 2.80 Å) [CrSeTe₅ octahedron, angles 84 to 96°]", "V1 and V2": "2 Se at 2.62 to 2.70 Å, 4 Te at 2.73 to 2.85 Å and 1 V at 2.94 Å [VSe₂Te₄ octahedron, angles 84 to 95°]", "Te1": "3 V (2 at 2.73 and 1 at 2.78 Å) and 1 Cr at 2.75 Å", "Te2": "2 Cr at 2.70 Å and 2 V at 2.78 and 2.79 Å", "Te3": "3 V (1 at 2.79 and 2 at 2.85 Å) and 2 Cr at 2.80 Å", "Se": "4 V (2 at 2.62 and 2 at 2.70 Å) and 1 Cr at 2.67 Å"}, "shortest_distances_of_other_pairs_Å": {"Cr–V": 3.39, "Cr–Cr": 3.88}, "lowest_mixture_of_other_formulas": [{"formula": "Cr3VTe6", "space_group": "R-3", "share_of_atoms": 0.476, "formation_energy_eV_per_atom": -0.502, "structure_is_from": "our own calculations"}, {"formula": "VSe", "space_group": "P6_3/mmc", "share_of_atoms": 0.286, "formation_energy_eV_per_atom": -1.059, "structure_is_from": "the Materials Project"}, {"formula": "V3Te4", "space_group": "C2/m", "share_of_atoms": 0.167, "formation_energy_eV_per_atom": -0.595, "structure_is_from": "the Materials Project"}, {"formula": "VTe2", "space_group": "Pa-3", "share_of_atoms": 0.071, "formation_energy_eV_per_atom": -0.54, "structure_is_by_analogy": true}], "energy_above_that_mixture_meV_per_atom": 38}, "notes_on_the_results": {"notes": ["Through its 5 Te and 1 Se, Cr shares a face with 1 V, edges with 2 Cr and 4 V, and corners with 6 V. Through its 4 Te and 2 Se, V1 shares faces with 1 Cr and 1 V, edges with 2 V, and corners with 6 Cr and 6 V (V–Se/Te–V 131 to 133°). Through its 4 Te and 2 Se, V2 shares a face with 1 V, edges with 4 Cr and 2 V, and corners with 6 V (V–Se/Te–V 131 to 133°).", "The formation energy is relative to antiferromagnetic bcc Cr, bcc V, trigonal Te and trigonal Se.", "It has no gap, as the valence and conduction bands overlap, by at least 0.28 eV.", "With spin–orbit coupling it has no gap, as the valence and conduction bands, of both spins together, overlap by at least 0.40 eV. Without it there is none, as they overlap by at least 0.28 eV. The two overlaps come from different k-points, so a change in them needn't all be the coupling's."]}, "run_times": {"relaxation_and_ground_state": ["The learned potential PET-OMat, first guess at the structure, which DFT may not use (7 atoms): 7 s on 4 vCPUs (AMD EPYC).", "r²SCAN single point (7 atoms, 60 k-points, spin-polarised): 11 s on 4 vCPUs (AMD EPYC).", "r²SCAN single point, 33 runs (spin-polarised): from 10 s (7 atoms, 288 k-points, light settings) to 2.5 min (28 atoms, 160 k-points) on 16 vCPUs (AMD EPYC), summing to 15 min.", "r²SCAN relaxation, 4 runs (spin-polarised): from 30 s (7 atoms, 240 k-points, 6 steps) to 1.9 min (28 atoms, 75 k-points, 5 steps) on 16 vCPUs (AMD EPYC), summing to 3.8 min.", "r²SCAN single point with band energies, 3 runs (7 atoms, 640 k-points, spin-polarised): from 30 s (bands at 27 k-points) to 48 s (bands at 372 k-points) on 16 vCPUs (AMD EPYC), summing to 1.9 min.", "r²SCAN single point with density of states (7 atoms, 135 k-points, 1,080-point k-mesh for the density of states, spin-polarised): 22 s on 16 vCPUs (AMD EPYC).", "r²SCAN+SOC single point with density of states (7 atoms, 135 k-points, 1,080-point k-mesh for the density of states): 89 s on 16 vCPUs (AMD EPYC).", "r²SCAN+SOC single point with band energies (7 atoms, 135 k-points, bands at 16 k-points): 30 s on 16 vCPUs (AMD EPYC).", "Together these used 6.2 vCPU-hours."]}}